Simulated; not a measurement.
{"formula": "Na3Mg(CO3)(PO4)", "space_group": "P2_1/m", "property": "shifts of the vibrations at Γ with pressure", "method": {"name": "harmonic modes at Γ, from force constants by perturbation theory in r²SCAN, in cells with 2% less and more volume, with the shape and atoms relaxed", "program": "The DFT code, with our own scripts for the modes and their slopes", "known_error": "In our tests on 14 insulators without moments, half of 62 measured slopes, all under 10 cm⁻¹ per GPa, were met within 0.4, and nine in ten within 1.1."}, "notes": ["A Grüneisen parameter is −d ln ν/d ln V, and a slope is that times the frequency over the bulk modulus, both at zero pressure and 0 K.", "In our tests, two codes' Grüneisen parameters differed by up to 0.15 for lines above 170 cm⁻¹, and mostly by up to 0.4 for those from 90 to 150, and none under 90 was compared. For a line near 90 cm⁻¹ that pressure softens fast, they were −5.9 and −4.4.", "Polar modes are taken at their transverse frequencies.", "The cell's angles change too, so the axes' changes needn't add up to the volume's.", "The remaining notes are on the crystal's structure and ground state.", "The gap in r²SCAN is typically 20 to 30% too narrow, by our tests."], "caution": "Some of these results are doubtful; see the notes after them.", "structure": {"cell": {"a": 5.126, "b": 6.606, "c": 8.805, "beta": 90.31}, "sites": [["Na", "2e", 0.2367, 0.25, 0.0815], ["Na", "4f", 0.2517, 0.505, 0.7349], ["Mg", "2e", 0.7834, 0.25, 0.6467], ["C", "2e", 0.7313, 0.25, 0.936], ["P", "2e", 0.2939, 0.25, 0.415], ["O", "2e", 0.1503, 0.25, 0.5674], ["O", "2e", 0.5268, 0.25, 0.8499], ["O", "2e", 0.5914, 0.25, 0.4467], ["O", "2e", 0.7104, 0.25, 0.0812], ["O", "2e", 0.9576, 0.25, 0.8728], ["O", "4f", 0.2231, 0.0623, 0.3189]], "relaxed_in": "r²SCAN", "starting_structure": "a calculated one from the Materials Project"}, "values": {"highest_mode_slope_cm-1_per_GPa": 6.2, "highest_mode_gruneisen_parameter": 0.27, "least_gruneisen_parameter_of_modes_from_50_cm-1": -0.9, "modes": [{"frequency_cm-1": 67, "symmetry": "Bg", "allowed_in": "Raman", "gruneisen_parameter": -0.9, "slope_cm-1_per_GPa": -0.9, "kinetic_energy_and_motion": "Na 68%, O 27%"}, {"frequency_cm-1": 99, "symmetry": "Ag", "allowed_in": "Raman", "gruneisen_parameter": 1.7, "slope_cm-1_per_GPa": 2.5, "kinetic_energy_and_motion": "O 61%, Na 24%; shifts CO₃ groups"}, {"frequency_cm-1": 102, "symmetry": "Bg", "allowed_in": "Raman", "gruneisen_parameter": 1.4, "slope_cm-1_per_GPa": 2.2, "kinetic_energy_and_motion": "O 83%; turns PO₄ groups"}, {"frequency_cm-1": 104, "symmetry": "Au", "allowed_in": "infrared", "gruneisen_parameter": 0.7, "slope_cm-1_per_GPa": 1.0, "kinetic_energy_and_motion": "Na 85%"}, {"frequency_cm-1": 119, "symmetry": "Bg", "allowed_in": "Raman", "gruneisen_parameter": 0.1, "slope_cm-1_per_GPa": 0.1, "kinetic_energy_and_motion": "Na 47%, O 41%"}, {"frequency_cm-1": 126, "symmetry": "Bu", "allowed_in": "infrared", "gruneisen_parameter": 1.3, "slope_cm-1_per_GPa": 2.3, "kinetic_energy_and_motion": "O 59%, Na 18%"}, {"frequency_cm-1": 133, "symmetry": "Au", "allowed_in": "infrared", "gruneisen_parameter": 2.6, "slope_cm-1_per_GPa": 5.2, "kinetic_energy_and_motion": "Na 65%, O 30%"}, {"frequency_cm-1": 134, "symmetry": "Ag", "allowed_in": "Raman", "gruneisen_parameter": 2.4, "slope_cm-1_per_GPa": 4.7, "kinetic_energy_and_motion": "Na 70%, O 19%"}, {"frequency_cm-1": 137, "symmetry": "Ag", "allowed_in": "Raman", "gruneisen_parameter": 1.8, "slope_cm-1_per_GPa": 3.7, "kinetic_energy_and_motion": "O 50%, Na 32%"}, {"frequency_cm-1": 150, "symmetry": "Au", "allowed_in": "infrared", "gruneisen_parameter": 2.8, "slope_cm-1_per_GPa": 6.3, "kinetic_energy_and_motion": "Na 82%, O 16%"}, {"frequency_cm-1": 153, "symmetry": "Ag", "allowed_in": "Raman", "gruneisen_parameter": 1.0, "slope_cm-1_per_GPa": 2.2, "kinetic_energy_and_motion": "O 62%, Na 20%"}, {"frequency_cm-1": 153, "symmetry": "Bg", "allowed_in": "Raman", "gruneisen_parameter": 2.5, "slope_cm-1_per_GPa": 5.8, "kinetic_energy_and_motion": "Na 78%"}, {"frequency_cm-1": 156, "symmetry": "Bg", "allowed_in": "Raman", "gruneisen_parameter": 1.0, "slope_cm-1_per_GPa": 2.3, "kinetic_energy_and_motion": "Na 58%, O 36%"}, {"frequency_cm-1": 163, "symmetry": "Bg", "allowed_in": "Raman", "gruneisen_parameter": 2.8, "slope_cm-1_per_GPa": 6.8, "kinetic_energy_and_motion": "O 53%, Na 38%"}, {"frequency_cm-1": 164, "symmetry": "Ag", "allowed_in": "Raman", "gruneisen_parameter": 1.6, "slope_cm-1_per_GPa": 3.8, "kinetic_energy_and_motion": "Na 52%, O 32%"}, {"frequency_cm-1": 165, "symmetry": "Bu", "allowed_in": "infrared", "gruneisen_parameter": 3.2, "slope_cm-1_per_GPa": 7.8, "kinetic_energy_and_motion": "Na 72%, O 24%"}, {"frequency_cm-1": 169, "symmetry": "Au", "allowed_in": "infrared", "gruneisen_parameter": 1.5, "slope_cm-1_per_GPa": 3.9, "kinetic_energy_and_motion": "O 68%, Na 32%"}, {"frequency_cm-1": 173, "symmetry": "Bu", "allowed_in": "infrared", "gruneisen_parameter": 1.9, "slope_cm-1_per_GPa": 4.9, "kinetic_energy_and_motion": "O 60%, Na 36%"}, {"frequency_cm-1": 180, "symmetry": "Au", "allowed_in": "infrared", "gruneisen_parameter": 1.42, "slope_cm-1_per_GPa": 3.8, "kinetic_energy_and_motion": "O 66%"}, {"frequency_cm-1": 185, "symmetry": "Ag", "allowed_in": "Raman", "gruneisen_parameter": 1.89, "slope_cm-1_per_GPa": 5.2, "kinetic_energy_and_motion": "Na 52%, O 32%"}, {"frequency_cm-1": 196, "symmetry": "Bu", "allowed_in": "infrared", "gruneisen_parameter": 2.63, "slope_cm-1_per_GPa": 7.7, "kinetic_energy_and_motion": "Na 58%, O 36%"}, {"frequency_cm-1": 200, "symmetry": "Ag", "allowed_in": "Raman", "gruneisen_parameter": 1.68, "slope_cm-1_per_GPa": 5.0, "kinetic_energy_and_motion": "O 49%, Na 42%"}, {"frequency_cm-1": 205, "symmetry": "Bu", "allowed_in": "infrared", "gruneisen_parameter": 2.09, "slope_cm-1_per_GPa": 6.3, "kinetic_energy_and_motion": "Na 80%"}, {"frequency_cm-1": 208, "symmetry": "Bg", "allowed_in": "Raman", "gruneisen_parameter": 1.09, "slope_cm-1_per_GPa": 3.4, "kinetic_energy_and_motion": "O 79%"}, {"frequency_cm-1": 214, "symmetry": "Au", "allowed_in": "infrared", "gruneisen_parameter": 0.92, "slope_cm-1_per_GPa": 2.9, "kinetic_energy_and_motion": "O 70%, Na 25%"}, {"frequency_cm-1": 219, "symmetry": "Ag", "allowed_in": "Raman", "gruneisen_parameter": 1.72, "slope_cm-1_per_GPa": 5.6, "kinetic_energy_and_motion": "O 55%, Na 35%"}, {"frequency_cm-1": 226, "symmetry": "Bg", "allowed_in": "Raman", "gruneisen_parameter": 1.22, "slope_cm-1_per_GPa": 4.1, "kinetic_energy_and_motion": "O 82%; turns CO₃ groups"}, {"frequency_cm-1": 236, "symmetry": "Bu", "allowed_in": "infrared", "gruneisen_parameter": 1.0, "slope_cm-1_per_GPa": 3.5, "kinetic_energy_and_motion": "O 72%, Na 20%; turns PO₄ groups"}, {"frequency_cm-1": 237, "symmetry": "Au", "allowed_in": "infrared", "gruneisen_parameter": 1.49, "slope_cm-1_per_GPa": 5.2, "kinetic_energy_and_motion": "O 72%, Na 25%"}, {"frequency_cm-1": 240, "symmetry": "Bu", "allowed_in": "infrared", "gruneisen_parameter": 1.49, "slope_cm-1_per_GPa": 5.3, "kinetic_energy_and_motion": "O 46%, Na 37%"}, {"frequency_cm-1": 249, "symmetry": "Bg", "allowed_in": "Raman", "gruneisen_parameter": 1.04, "slope_cm-1_per_GPa": 3.8, "kinetic_energy_and_motion": "O 57%, P 17%"}, {"frequency_cm-1": 258, "symmetry": "Au", "allowed_in": "infrared", "gruneisen_parameter": 0.87, "slope_cm-1_per_GPa": 3.3, "kinetic_energy_and_motion": "O 91%; turns PO₄ groups"}, {"frequency_cm-1": 265, "symmetry": "Ag", "allowed_in": "Raman", "gruneisen_parameter": 1.33, "slope_cm-1_per_GPa": 5.2, "kinetic_energy_and_motion": "O 56%, Na 26%"}, {"frequency_cm-1": 273, "symmetry": "Bu", "allowed_in": "infrared", "gruneisen_parameter": 1.4, "slope_cm-1_per_GPa": 5.7, "kinetic_energy_and_motion": "Na 47%, O 42%"}, {"frequency_cm-1": 277, "symmetry": "Ag", "allowed_in": "Raman", "gruneisen_parameter": 1.92, "slope_cm-1_per_GPa": 7.9, "kinetic_energy_and_motion": "Na 80%, O 16%"}, {"frequency_cm-1": 279, "symmetry": "Bg", "allowed_in": "Raman", "gruneisen_parameter": 2.14, "slope_cm-1_per_GPa": 8.8, "kinetic_energy_and_motion": "Na 60%, O 38%"}, {"frequency_cm-1": 287, "symmetry": "Ag", "allowed_in": "Raman", "gruneisen_parameter": 1.51, "slope_cm-1_per_GPa": 6.4, "kinetic_energy_and_motion": "Na 54%, O 31%"}, {"frequency_cm-1": 289, "symmetry": "Au", "allowed_in": "infrared", "gruneisen_parameter": 1.92, "slope_cm-1_per_GPa": 8.3, "kinetic_energy_and_motion": "O 55%, Na 39%"}, {"frequency_cm-1": 298, "symmetry": "Bu", "allowed_in": "infrared", "gruneisen_parameter": 1.86, "slope_cm-1_per_GPa": 8.2, "kinetic_energy_and_motion": "Na 72%, O 25%"}, {"frequency_cm-1": 334, "symmetry": "Ag", "allowed_in": "Raman", "gruneisen_parameter": 0.68, "slope_cm-1_per_GPa": 3.4, "kinetic_energy_and_motion": "Mg 73%, O 21%"}, {"frequency_cm-1": 337, "symmetry": "Au", "allowed_in": "infrared", "gruneisen_parameter": 3.34, "slope_cm-1_per_GPa": 16.7, "kinetic_energy_and_motion": "Mg 67%, O 31%; stretches Mg–O"}, {"frequency_cm-1": 341, "symmetry": "Bg", "allowed_in": "Raman", "gruneisen_parameter": 3.5, "slope_cm-1_per_GPa": 17.8, "kinetic_energy_and_motion": "Mg 63%, O 33%; stretches Mg–O"}, {"frequency_cm-1": 347, "symmetry": "Bu", "allowed_in": "infrared", "gruneisen_parameter": 0.39, "slope_cm-1_per_GPa": 2.0, "kinetic_energy_and_motion": "Mg 80%, O 15%; stretches Mg–O"}, {"frequency_cm-1": 373, "symmetry": "Ag", "allowed_in": "Raman", "gruneisen_parameter": 0.82, "slope_cm-1_per_GPa": 4.5, "kinetic_energy_and_motion": "Mg 65%, O 32%; stretches Mg–O"}, {"frequency_cm-1": 378, "symmetry": "Bu", "allowed_in": "infrared", "gruneisen_parameter": 0.87, "slope_cm-1_per_GPa": 4.9, "kinetic_energy_and_motion": "Mg 73%, O 21%; stretches Mg–O"}, {"frequency_cm-1": 405, "symmetry": "Au", "allowed_in": "infrared", "gruneisen_parameter": 0.45, "slope_cm-1_per_GPa": 2.7, "kinetic_energy_and_motion": "O 97%; bends PO₄ groups"}, {"frequency_cm-1": 426, "symmetry": "Bg", "allowed_in": "Raman", "gruneisen_parameter": 0.26, "slope_cm-1_per_GPa": 1.6, "kinetic_energy_and_motion": "O 98%; bends PO₄ groups"}, {"frequency_cm-1": 478, "symmetry": "Bu", "allowed_in": "infrared", "gruneisen_parameter": 0.72, "slope_cm-1_per_GPa": 5.1, "kinetic_energy_and_motion": "O 96%; bends PO₄ groups"}, {"frequency_cm-1": 487, "symmetry": "Ag", "allowed_in": "Raman", "gruneisen_parameter": 0.7, "slope_cm-1_per_GPa": 5.1, "kinetic_energy_and_motion": "O 86%; bends PO₄ groups"}, {"frequency_cm-1": 544, "symmetry": "Au", "allowed_in": "infrared", "gruneisen_parameter": 0.2, "slope_cm-1_per_GPa": 1.6, "kinetic_energy_and_motion": "O 70%, P 28%; bends PO₄ groups"}, {"frequency_cm-1": 575, "symmetry": "Bu", "allowed_in": "infrared", "gruneisen_parameter": 0.24, "slope_cm-1_per_GPa": 2.1, "kinetic_energy_and_motion": "O 69%, P 28%; bends PO₄ groups"}, {"frequency_cm-1": 583, "symmetry": "Bg", "allowed_in": "Raman", "gruneisen_parameter": 0.29, "slope_cm-1_per_GPa": 2.5, "kinetic_energy_and_motion": "O 78%, P 19%; bends PO₄ groups"}, {"frequency_cm-1": 587, "symmetry": "Ag", "allowed_in": "Raman", "gruneisen_parameter": 0.22, "slope_cm-1_per_GPa": 1.9, "kinetic_energy_and_motion": "O 69%, P 26%; bends PO₄ groups"}, {"frequency_cm-1": 624, "symmetry": "Bu", "allowed_in": "infrared", "gruneisen_parameter": 0.45, "slope_cm-1_per_GPa": 4.2, "kinetic_energy_and_motion": "O 75%, P 23%; bends PO₄ groups"}, {"frequency_cm-1": 626, "symmetry": "Ag", "allowed_in": "Raman", "gruneisen_parameter": 0.51, "slope_cm-1_per_GPa": 4.7, "kinetic_energy_and_motion": "O 75%, P 22%; bends PO₄ groups"}, {"frequency_cm-1": 690, "symmetry": "Bu", "allowed_in": "infrared", "gruneisen_parameter": 0.23, "slope_cm-1_per_GPa": 2.4, "kinetic_energy_and_motion": "O 93%; bends CO₃ groups"}, {"frequency_cm-1": 693, "symmetry": "Ag", "allowed_in": "Raman", "gruneisen_parameter": 0.24, "slope_cm-1_per_GPa": 2.5, "kinetic_energy_and_motion": "O 93%; bends CO₃ groups"}, {"frequency_cm-1": 728, "symmetry": "Bu", "allowed_in": "infrared", "gruneisen_parameter": 0.22, "slope_cm-1_per_GPa": 2.4, "kinetic_energy_and_motion": "O 92%; bends CO₃ groups"}, {"frequency_cm-1": 732, "symmetry": "Ag", "allowed_in": "Raman", "gruneisen_parameter": 0.23, "slope_cm-1_per_GPa": 2.5, "kinetic_energy_and_motion": "O 93%; bends CO₃ groups"}, {"frequency_cm-1": 858, "symmetry": "Au", "allowed_in": "infrared", "gruneisen_parameter": 0.01, "slope_cm-1_per_GPa": 0.2, "kinetic_energy_and_motion": "C 79%, O 21%; bends CO₃ groups"}, {"frequency_cm-1": 864, "symmetry": "Bg", "allowed_in": "Raman", "gruneisen_parameter": 0.03, "slope_cm-1_per_GPa": 0.4, "kinetic_energy_and_motion": "C 78%, O 22%; bends CO₃ groups"}, {"frequency_cm-1": 962, "symmetry": "Bu", "allowed_in": "infrared", "gruneisen_parameter": 0.4, "slope_cm-1_per_GPa": 5.7, "kinetic_energy_and_motion": "O 98%; stretches P–O symmetrically"}, {"frequency_cm-1": 963, "symmetry": "Ag", "allowed_in": "Raman", "gruneisen_parameter": 0.37, "slope_cm-1_per_GPa": 5.3, "kinetic_energy_and_motion": "O 96%; stretches P–O"}, {"frequency_cm-1": 1028, "symmetry": "Ag", "allowed_in": "Raman", "gruneisen_parameter": 0.4, "slope_cm-1_per_GPa": 6.1, "kinetic_energy_and_motion": "O 61%, P 39%; stretches P–O antisymmetrically"}, {"frequency_cm-1": 1029, "symmetry": "Bu", "allowed_in": "infrared", "gruneisen_parameter": 0.39, "slope_cm-1_per_GPa": 6.0, "kinetic_energy_and_motion": "O 60%, P 40%; stretches P–O antisymmetrically"}, {"frequency_cm-1": 1039, "symmetry": "Au", "allowed_in": "infrared", "gruneisen_parameter": 0.37, "slope_cm-1_per_GPa": 5.7, "kinetic_energy_and_motion": "O 58%, P 42%; stretches P–O antisymmetrically"}, {"frequency_cm-1": 1046, "symmetry": "Bg", "allowed_in": "Raman", "gruneisen_parameter": 0.36, "slope_cm-1_per_GPa": 5.6, "kinetic_energy_and_motion": "O 57%, P 42%; stretches P–O antisymmetrically"}, {"frequency_cm-1": 1066, "symmetry": "Ag", "allowed_in": "Raman", "gruneisen_parameter": 0.48, "slope_cm-1_per_GPa": 7.6, "kinetic_energy_and_motion": "O 60%, P 40%; stretches P–O antisymmetrically"}, {"frequency_cm-1": 1087, "symmetry": "Bu", "allowed_in": "infrared", "gruneisen_parameter": 0.29, "slope_cm-1_per_GPa": 4.7, "kinetic_energy_and_motion": "O 99%; stretches C–O symmetrically"}, {"frequency_cm-1": 1089, "symmetry": "Ag", "allowed_in": "Raman", "gruneisen_parameter": 0.3, "slope_cm-1_per_GPa": 4.8, "kinetic_energy_and_motion": "O 98%; stretches C–O symmetrically"}, {"frequency_cm-1": 1113, "symmetry": "Bu", "allowed_in": "infrared", "gruneisen_parameter": 0.46, "slope_cm-1_per_GPa": 7.6, "kinetic_energy_and_motion": "O 59%, P 40%; stretches P–O antisymmetrically"}, {"frequency_cm-1": 1427, "symmetry": "Bu", "allowed_in": "infrared", "gruneisen_parameter": 0.29, "slope_cm-1_per_GPa": 6.2, "kinetic_energy_and_motion": "C 73%, O 27%; stretches C–O antisymmetrically"}, {"frequency_cm-1": 1439, "symmetry": "Ag", "allowed_in": "Raman", "gruneisen_parameter": 0.3, "slope_cm-1_per_GPa": 6.4, "kinetic_energy_and_motion": "C 73%, O 27%; stretches C–O antisymmetrically"}, {"frequency_cm-1": 1481, "symmetry": "Ag", "allowed_in": "Raman", "gruneisen_parameter": 0.23, "slope_cm-1_per_GPa": 5.0, "kinetic_energy_and_motion": "C 73%, O 27%; stretches C–O antisymmetrically"}, {"frequency_cm-1": 1543, "symmetry": "Bu", "allowed_in": "infrared", "gruneisen_parameter": 0.27, "slope_cm-1_per_GPa": 6.2, "kinetic_energy_and_motion": "C 71%, O 28%; stretches C–O antisymmetrically"}], "bulk_modulus_GPa": 67, "percent_change_of_axes_for_1_percent_of_volume": {"a": 0.46, "b": 0.38, "c": 0.15}}, "ground_state": {"method": "r²SCAN", "program": "dft", "energy_above_hull_meV_per_atom": 0, "magnetic_order": "none"}, "notes_on_the_results": {"notes": ["In its harmonic spectrum, by frozen waves, a mode at Γ or on the zone's boundary is too soft, beside the calculation's noise, to be sure of its frequency or that it's real.", "The remaining notes are on the crystal's structure and ground state.", "Learned potentials relaxed some other structures of this formula and put them higher, and DFT didn't calculate them, so one may still be lower."]}, "run_times": {"this_property": ["r²SCAN relaxation in a fixed cell, 7 runs (26 atoms, 120 k-points): from 14 s (2 steps) to 29 s (5 steps) on 16 vCPUs (AMD EPYC), summing to 2.5 min.", "r²SCAN DFPT Γ-point phonons with their ground state, 3 runs (26 atoms, 36 k-points): 33 to 54 s each on 16 vCPUs (Intel Xeon), summing to 2.2 min.", "Together these used 75 vCPU-minutes."]}}